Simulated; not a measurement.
{"formula": "CaTiO3", "space_group": "I4/mcm", "property": "lattice thermal conductivity", "of": {"temperature_K": 300}, "method": {"name": "harmonic phonons by finite displacements in r²SCAN", "program": "Our DFT code for the forces and phonopy 4.13 for the interpolation, with our own scripts for the force constants and sums", "known_error": "In our tests of r²SCAN, 11 of 136 crystals with a measured structure had an imaginary mode, and in 7 crystals whose lowest mode was at 20i to 73i cm⁻¹, VASP's lay within 9 cm⁻¹ of it."}, "notes": ["The remaining notes are on the crystal's structure and ground state.", "The gap in r²SCAN is typically 20 to 30% too narrow, by our tests."], "caution": "Some of these results are doubtful; see the notes after them.", "structure": {"cell": {"a": 5.362, "c": 7.778}, "sites": [["Ca", "4b", 0, 0.5, 0.25], ["Ti", "4c", 0, 0, 0], ["O", "4a", 0, 0, 0.25], ["O", "8h", 0.1914, 0.6914, 0]], "relaxed_in": "r²SCAN", "starting_structure": "a calculated one from the Materials Project"}, "values": {"conductivity_W_per_m_K": null}, "ground_state": {"method": "r²SCAN", "program": "our DFT code", "energy_above_hull_meV_per_atom": 18, "magnetic_order": "none"}, "notes_on_the_results": {"notes": ["No conductivity was calculated, since the Boltzmann equation needs every phonon to be real.", "There are imaginary modes at 3 of the 10 wavevectors that were calculated. The lowest calculated mode is 106i cm⁻¹ at Γ. It has 90% of its kinetic energy on O and 10% on Ca. O moves furthest. So the crystal would distort at 0 K, unless zero-point motion prevents it. Heat can make such a structure stable, which harmonic phonons can't show.", "The remaining notes are on the crystal's structure and ground state.", "The crystal lies 18 meV per atom above another structure of this formula, a measured one (COD 1567488) in space group Pnma."]}, "run_times": {"this_property": ["Our DFT code, r²SCAN single point, 26 runs: from 7 s (10 atoms, 128 k-points) to 29 s (20 atoms, 64 k-points) on 4 vCPUs (AMD EPYC), summing to 8.0 min.", "Our DFT code, r²SCAN single point, 30 runs (40 atoms, 32 k-points): 11 to 22 s each on 16 vCPUs (AMD EPYC), summing to 9.1 min.", "Our DFT code, r²SCAN DFPT permittivity and Born charges with their ground state (10 atoms, 5×5×5 k-mesh, 5×5×5 k-mesh for the density and further k-points of its own for the field's response): 13 s on 4 vCPUs (AMD EPYC).", "phonopy, phonon spectrum and thermal properties from given force constants (10 atoms): 5 s on 4 vCPUs (Intel Xeon).", "phonopy, phonon density of states from given force constants (10 atoms): 3 s on 4 vCPUs (Intel Xeon).", "Together these used 3.0 vCPU-hours."]}}